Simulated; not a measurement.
{"formula": "MgZnV2O6", "space_group": "Cm", "property": "magnetic ordering temperature, exchange couplings and magnons", "method": {"name": "r²SCAN+U (U = 1 eV on V) fit to collinear orders' energies, with a classical Monte Carlo", "program": "The DFT code and UppASD 6.0.2", "known_error": "On oxides and fluorides with a U it was mostly too low, and came within a quarter of the measured ordering temperature for 7 of 9 in our first test but only 1 of 11 in a second, where it gave 0.1 to 2 times the measured one, and it was far too high for a ferromagnetic iodide."}, "notes": ["These values belong to the calculated collinear order, which may well not be the real one, and another order would have others.", "The couplings are from the energies of collinear orders, with the relaxed crystal held. 15 runs were made, in cells of up to 20 atoms. The k-meshes have 36 to 72 points.", "The model leaves out anisotropy, which can hold a collinear order against a small gain.", "The Curie–Weiss temperature is much rougher than an ordering temperature, and can have the wrong sign where couplings compete.", "A coupling's neighbours are the number of such pairs that an atom of its first site has, on average.", "With the same couplings, quantum spins S would have mean-field and Curie–Weiss temperatures (S + 1)/S times as large as these classical ones.", "With a U the couplings and magnons may still be too strong. Classical spins order too low, which can hide that in the temperature.", "An element's sites are numbered as they come in the structure.", "The remaining notes are on the crystal's structure and ground state.", "r²SCAN+U can choose the wrong magnetic order, or give one to a crystal that really has none.", "A U can give moments to a compound with one d electron that really has none, as it does the metal SrVO₃, and VO₂, whose ions really pair."], "caution": "Some of these results are doubtful; see the notes after them.", "values": {"curie_temperature_K": null, "mean_field_temperature_K": null, "curie_weiss_temperature_K": 27, "model_keeps_the_order": false, "magnon_bandwidth_meV": null, "mean_spins_with_what_they_induce_μB": {"V1": 1.0, "V2": 1.0}, "chief_couplings": [{"pair": "V1–V2", "distance_Å": 2.99, "neighbours": 2, "J_meV": 5.13}, {"pair": "V1–V2", "distance_Å": 5.24, "neighbours": 2, "J_meV": 0.15}, {"pair": "V1–V1", "distance_Å": 3.75, "neighbours": 2, "J_meV": 0.49}, {"pair": "V1–V1", "distance_Å": 5.48, "neighbours": 4, "J_meV": 0.12}, {"pair": "V2–V2", "distance_Å": 3.75, "neighbours": 2, "J_meV": -5.03}, {"pair": "V2–V2", "distance_Å": 5.48, "neighbours": 4, "J_meV": 0.36}]}, "structure": {"cell": {"a": 10.297, "b": 3.754, "c": 6.925, "beta": 78.47}, "sites": [["Mg", "2a", 0, 0, 0], ["Zn", "2a", 0.2764, 0, 0.2354], ["V", "2a", 0.347, 0, 0.7743], ["V", "2a", 0.9417, 0, 0.4388], ["O", "2a", 0.0836, 0, 0.2645], ["O", "2a", 0.1847, 0, 0.8449], ["O", "2a", 0.4297, 0, 0.9944], ["O", "2a", 0.4027, 0, 0.4931], ["O", "2a", 0.8164, 0, 0.2846], ["O", "2a", 0.9097, 0, 0.7279]], "relaxed_in": "r²SCAN+U (U = 1 eV on V)", "starting_structure": "a calculated one from the Materials Project"}, "ground_state": {"method": "r²SCAN+U", "program": "dft", "energy_above_hull_meV_per_atom": 59, "magnetic_order": "ferromagnetic", "kind_of_order_is_decided_in_this_method": false}, "notes_on_the_results": {"notes": ["They are fitted to E = −Σ J e·e over pairs of unit vectors, so a positive J favours parallel spins. There are 7 couplings, out to 5.5 Å, which take in those of longer bonds. Of the couplings, 1 is too small to tell from none, and taken as none. The fit misses the energies by 0.02 meV per spin, where those energies span 12 meV per spin.", "All of one atom's couplings add up to: V1 +12.0, V2 +1.92 meV.", "Cooled in UppASD, the model ends in a spiral or canted state, 0.89 meV per spin below this order. That gain is 20.4% of the cooled state's energy. In that state the V1–V2 pairs at 2.99 Å that are parallel in this order have a mean cosine of +0.56, and the V2–V2 pairs at 3.75 Å that are parallel in this order have a mean cosine of −0.36.", "In a classical Monte Carlo (UppASD) the cooled state orders at 6.6 K, against 39 K in mean field. Since that state isn't the collinear order that was calculated, neither of its temperatures is given as a value. Many other orders have almost the same energy, and the order in which the simulated sample began may only be frozen in, so the Monte Carlo's figure is an upper bound.", "The remaining notes are on the crystal's structure and ground state.", "The crystal's relaxation moved far from the starting structure.", "Learned potentials relaxed some other structures of this formula and put them higher, and DFT didn't calculate them, so one may still be lower.", "The magnetic order is undecided, since the lowest states are too close to rank with confidence."]}, "run_times": {"this_property": ["r²SCAN+U single point, 11 runs (spin-polarised): from 18 s (20 atoms, 40 k-points) to 44 s (20 atoms, 36 k-points) on 4 vCPUs, summing to 5.8 min.", "r²SCAN+U single point, 4 runs (20 atoms, 45 k-points, spin-polarised): 9 to 12 s each on 16 vCPUs (AMD EPYC), summing to 43 s.", "UppASD, classical Heisenberg Monte Carlo temperature scan with the model's ground state (2 spins and 10 couplings per cell, supercells of some thousands of spins): 33 s on 16 vCPUs (AMD EPYC).", "Together these used 44 vCPU-minutes."]}}